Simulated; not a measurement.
{"formula": "BaAu2P", "space_group": "I-4m2", "property": "Bader charges", "method": {"name": "r²SCAN+rVV10, with Bader's analysis of the density", "program": "our DFT code", "known_error": "In our tests on over 100 crystals, our DFT code's and VASP's mean charges of an element differed by 0.01 e in the median, and by about 0.3 e at most, in perchlorates, where our DFT code's match a calculation with all the electrons."}, "notes": ["A Bader charge is not an oxidation state: in a salt it's usually smaller, and in an alloy it also counts how the atoms share the space.", "Our own script averages the atoms' charges, and gives any maximum of the density on a bond between two like atoms of a non-metal or metalloid to those atoms.", "Electrons between the atoms, as in an electride, count as an atom's unless the density has a maximum there.", "The values leave out spin–orbit coupling."], "structure": {"cell": {"a": 4.431, "c": 9.879}, "sites": [["Ba", "2a", 0, 0, 0], ["Au", "4e", 0, 0, 0.3515], ["P", "2c", 0, 0.5, 0.25]], "relaxed_in": "r²SCAN+rVV10", "starting_structure": "a calculated one from the Alexandria database"}, "values": {"mean_charges_e": {"Ba": 1.35, "Au": -0.5, "P": -0.34}, "mean_basin_volumes_Å3": {"Ba": 24.8, "Au": 27.1, "P": 17.9}}, "ground_state": {"method": "r²SCAN+rVV10", "program": "our DFT code", "energy_above_hull_meV_per_atom": 33, "magnetic_order": "none"}, "run_times": {"this_property": ["Our DFT code, r²SCAN+rVV10 single point with Bader charges (4 atoms, 2,304 k-points): 30 s on 4 vCPUs (AMD EPYC)."]}}